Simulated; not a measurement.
{"formula": "Hg(AsF6)Cl", "space_group": "C2", "property": "Bader charges", "method": {"name": "r²SCAN, with Bader's analysis of the density", "program": "our DFT code", "known_error": "In our tests on over 100 crystals, our DFT code's and VASP's mean charges of an element differed by 0.01 e in the median, and by about 0.3 e at most, in perchlorates, where our DFT code's match a calculation with all the electrons."}, "notes": ["A Bader charge is not an oxidation state: in a salt it's usually smaller, and in an alloy it also counts how the atoms share the space.", "Our own script averages the atoms' charges, and gives any maximum of the density on a bond between two like atoms of a non-metal or metalloid to those atoms.", "The values leave out spin–orbit coupling.", "The remaining notes are on the crystal's structure and ground state.", "The gap of a halide in r²SCAN is typically 25 to 35% too narrow, by our tests."], "structure": {"cell": {"a": 7.984, "b": 8.277, "c": 4.524, "beta": 103.69}, "sites": [["Hg", "2a", 0, 0, 0], ["As", "2a", 0, 0.5805, 0], ["Cl", "2b", 0, 0.1085, 0.5], ["F", "4c", 0.0956, 0.7374, 0.249], ["F", "4c", 0.101, 0.4371, 0.2533], ["F", "4c", 0.1777, 0.5866, 0.8372]], "relaxed_in": "r²SCAN", "starting_structure": "a calculated one from the Alexandria database"}, "values": {"mean_charges_e": {"Hg": 1.17, "As": 3.26, "Cl": -0.31, "F": -0.68}, "mean_basin_volumes_Å3": {"Hg": 21.7, "As": 5.0, "Cl": 27.4, "F": 14.9}}, "ground_state": {"method": "r²SCAN", "program": "our DFT code", "energy_above_hull_meV_per_atom": 0, "magnetic_order": "none"}, "notes_on_the_results": {"notes": ["The remaining notes are on the crystal's structure and ground state.", "The crystal's relaxation began in space group P1 with 9 atoms in the primitive cell, and ended within 0.03 Å of the higher symmetry of space group C2."]}, "run_times": {"this_property": ["Our DFT code, r²SCAN single point with Bader charges (9 atoms, 288 k-points): 15 s on 16 vCPUs (Intel Xeon)."]}}